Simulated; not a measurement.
{"material": "A free film of polar orthorhombic (Pca2₁) Hf0.5Zr0.5O2 with (111) faces, 8 layers of cations thick, with its lattice free, bare", "series": ["A free film of polar orthorhombic (Pca2₁) Hf0.5Zr0.5O2 with (111) faces, 8 layers of cations thick, bare. What changes is the strain.", "A free film of polar orthorhombic (Pca2₁) Hf0.5Zr0.5O2 with (111) faces, with its lattice free, bare. What changes is the thickness.", "A free film of a compound in the phase polar orthorhombic (Pca2₁) with (111) faces, 8 layers of cations thick, with its lattice free, bare. What changes is the compound.", "A free film of Hf0.5Zr0.5O2 with faces that come from the fluorite cube's {111}, 8 layers of cations thick, with its lattice free, bare. What changes is the phase and its face."], "method": "Plane-wave PAW DFT in VASP 6.6.1, with static nuclei and a 600 eV cutoff, on a neutral periodic film of Zr16Hf16O64 with 14 Å of vacuum and a dipole correction. It was cut from the crystal's r²SCAN+rVV10 structure (indexed on a cell of 5.248, 5.039 and 5.061 Å at 90.0°, 90.2° and 90.0°), with a face of 7.142 × 7.275 Å at 60.9°. Hf and Zr fill alternate planes, which cross the film. Energies are on a 1×2 k-mesh that is shifted off Γ. Levels are on a 2×2 one with Γ, which can miss a band's edge, and so are HSE06's energies, as differences from r²SCAN+rVV10's. One-shot HSE06 is HSE06's energy and levels on r²SCAN+rVV10's orbitals, without self-consistency. There is no vibrational energy, substrate or electrode. It began as the film that was found at that lattice with the help of the learned potential PET-MAD, whose search is in its own record, and r²SCAN+rVV10 then relaxed its atoms and its face's cell, with steps from PET-MAD. Areas are those before that, and its bonds are compared with the crystal's with that strain undone. Every atom was free, with no symmetry. The other functionals' values are single points on that structure and on its crystal's. By our own marks, a film keeps its phase if at most a twentieth of its middle layers' bonds break, as few are new, and as vectors they lie within 0.35 Å of the crystal's on average. A bond that moves by over 1.2 Å counts as broken.", "known_errors": ["r²SCAN+rVV10's bare surface energies, as means over Wulff shapes, against 17 measured on oxides, nearly all by calorimetry on powders: 28% off on average (our mark is 25%), and 7 are too large in size; the changes between them are 79% off (mark 50%), and 37 of 49 go the right way. This missed our marks. The measurements disagree too: monoclinic ZrO2 has 3.45 J/m² by its heat of solution (Radha et al., 2009), and 1.93 by that of adsorbing water (Drazin and Castro, 2015).", "r²SCAN+rVV10's shifts of the outer atoms, against 18 from diffraction on TiO2, Al2O3, MgO and ZnO: 64% off on average (our mark is 40%), and 12 are too large in size; 16 of 18 have the right sign. This missed our marks.", "The crystals' ionisation energies in HSE06, one-shot or self-consistent, against 9 from photoemission on oxides and GaN: 7% off on average (our mark is 10%), and 3 are too large in size; the changes between them are 71% off (mark 50%), and 24 of 27 go the right way. This missed our marks.", "A search with twice the effort, from another seed, found a lower form, by over 0.02 J/m², in 0 of 40 bare films that keep their phase. The largest gain was 0.00 J/m², or 0% of their mean surface energy.", "The records give the forms so found, but a film with no such start may have missed as much.", "In PBEsol, Quantum ESPRESSO's energies for each area differ from VASP's by 1.1% on average, in 82 of our bare films.", "On average over the 306 of our bare Hf0.5Zr0.5O2 films that had both, one-shot HSE06 differs from self-consistent HSE06 by 0.2% in the energy for each area, +0.05 eV (+0.6%) in the ionisation energy and +0.13 eV (+2.4%) in the gap."], "doubts": ["Some of these results are doubtful; see the notes after them."], "thickness_at_the_crystal's_density_nm": 2.36, "r²SCAN+rVV10_phase": "Of the 137 bonds that its middle has as cut, it has broken 0, and it has made 0 new. As vectors they lie 0.11 Å from the crystal's. The coordination there is 6.6. So it keeps its phase.", "energies": {"about": "The film's energy over that of its crystal, for the area of its two faces, so it's their mean.", "excess_energy_J_per_m2": {"r²SCAN+rVV10": 1.743, "r²SCAN": 1.497, "PBEsol": 1.422, "LDA": 1.633, "one-shot HSE06": 1.355, "spread_as_percent_of_the_main_value": 22}, "the_compound's_usual_phase": "monoclinic (P2₁/c)", "the_film's_energy_over_that_phase's_crystal_meV_per_cation": {"r²SCAN+rVV10": 347.3, "r²SCAN": 319.7, "PBEsol": 306.9, "LDA": 332.5, "one-shot HSE06": 306.0}, "its_own_crystal's_part_of_that_meV_per_cation": {"r²SCAN+rVV10": 38.7, "r²SCAN": 54.6, "PBEsol": 55.2, "LDA": 43.3, "one-shot HSE06": 66.1}}, "r²SCAN+rVV10_stress": {"principal_strains_percent": [-0.46, -0.7], "energy_gained_by_freeing_the_lattice_meV_per_cation": 2.4}, "r²SCAN+rVV10_polarisation": {"the_crystal's_bound_charge_by_formal_charges": "0.87 e on each face of the cell (31 μC/cm²), positive on the bottom", "cations'_mean_shift_against_the_anions_along_x_y_and_the_normal_A": {"in_the_crystal": [0.204, -0.127, -0.16], "in_the_film's_middle": [0.198, -0.111, -0.058]}, "about_that_shift": "The film's is the crystal's, plus the mean change in each middle cation's offset from the centre of the 8 anions that are its nearest in the unstrained crystal.", "that_shift_in_the_middle_along_the_crystal's_as_percent_of_it": 77}, "levels_eV": {"the_top's_vacuum_over_the_bottom's": {"r²SCAN+rVV10": 3.29, "r²SCAN": 3.3, "PBEsol": 2.99, "LDA": 3.01}, "about_the_edges": "Against the vacuum beside each face. The film's own edges are its last filled and first empty levels, wherever in the film they lie. The crystal's edges are those of the bulk, placed by the mean potential at the middle layers' cations, so they leave out surface states and confinement.", "the_film's_own_edges": {"r²SCAN+rVV10": {"top": {"ionisation_energy": 7.27, "electron_affinity": 5.77}, "bottom": {"ionisation_energy": 3.98, "electron_affinity": 2.48}, "gap": 1.5}, "one-shot HSE06": {"top": {"ionisation_energy": 8.01, "electron_affinity": 5.3}, "bottom": {"ionisation_energy": 4.72, "electron_affinity": 2.01}, "gap": 2.71}}, "the_crystal's_edges": {"r²SCAN+rVV10": {"top": {"ionisation_energy": 8.93, "electron_affinity": 4.38}, "bottom": {"ionisation_energy": 5.64, "electron_affinity": 1.09}, "gap": 4.55}, "one-shot HSE06": {"top": {"ionisation_energy": 9.68, "electron_affinity": 3.9}, "bottom": {"ionisation_energy": 6.39, "electron_affinity": 0.61}, "gap": 5.78}}}, "r²SCAN+rVV10_structure": {"about": "Coordinations are Hoppe's effective ones, with their weighted bond lengths. An anion's charge is Bader's, with its hydrogens'. A face's anions are those down to 1.2 Å under its outer layer of cations.", "space_group_within_0.05_A": "P1", "its_cut_leaves_two_like_faces": false, "the_crystal": {"coordination": 6.8, "bond_A": 2.139, "bader_charge_e": 2.67, "anions": ["4 O on 3 cations at 2.11 Å, -1.33 e", "4 O on 4 cations at 2.18 Å, -1.35 e"]}, "layers_of_cations_from_the_top": {"coordination": [5.7, 6.7, 6.6, 6.6, 6.6, 6.6, 6.7, 5.6], "bond_A": [2.111, 2.129, 2.127, 2.128, 2.127, 2.128, 2.127, 2.111], "bader_charge_e": [2.64, 2.68, 2.67, 2.67, 2.67, 2.67, 2.67, 2.64]}, "spacings_between_them_A": [2.97, 2.98, 2.984, 2.983, 2.982, 2.982, 2.972], "their_changes_from_the_crystal's_percent": [0.7, 1.1, 1.2, 1.2, 1.1, 1.1, 0.8], "each_face's_anions_and_any_foreign_ones_inside": {"top": ["2 O on 2 cations at 1.99 Å, -1.25 e", "4 O on 3 cations at 2.14 Å, -1.33 e", "2 O on 4 cations at 2.19 Å, -1.34 e"], "bottom": ["1 O on 2 cations at 2.02 Å, -1.28 e", "5 O on 3 cations at 2.17 Å, -1.34 e", "2 O on 4 cations at 2.18 Å, -1.35 e"]}, "cell_A": [[7.109, -0.002, 0.0], [3.523, 6.31, 0.0], [0.0, 0.0, 37.0]], "fractional_positions": {"O": "0.2802 0.2324 0.8106; 0.7694 0.9087 0.8046; 0.3303 0.8147 0.8002; 0.8203 0.2845 0.7991; 0.1603 0.6041 0.7797; 0.6930 0.6303 0.7636; 0.1422 0.1328 0.7536; 0.5440 0.2218 0.7528; 0.9521 0.9093 0.7312; 0.4246 0.5981 0.7234; 0.0103 0.4921 0.7203; 0.4925 0.9484 0.7175; 0.8226 0.2918 0.6989; 0.3542 0.3109 0.6823; 0.8115 0.8172 0.6751; 0.1995 0.9029 0.6718; 0.6094 0.5958 0.6509; 0.0832 0.2838 0.6419; 0.6682 0.1782 0.6391; 0.1549 0.6286 0.6376; 0.4829 0.9750 0.6192; 0.0143 0.9903 0.6019; 0.4670 0.5033 0.5941; 0.8588 0.5911 0.5913; 0.2698 0.2784 0.5699; 0.7398 0.9702 0.5615; 0.3281 0.8633 0.5588; 0.8144 0.3140 0.5574; 0.1422 0.6596 0.5384; 0.6734 0.6751 0.5212; 0.1255 0.1873 0.5135; 0.5183 0.2757 0.5105; 0.9278 0.9630 0.4895; 0.3991 0.6553 0.4809; 0.9871 0.5476 0.4782; 0.4735 0.9984 0.4765; 0.8011 0.3443 0.4578; 0.3324 0.3598 0.4407; 0.7848 0.8713 0.4329; 0.1770 0.9602 0.4299; 0.5869 0.6473 0.4088; 0.0575 0.3404 0.4003; 0.6465 0.2317 0.3977; 0.1325 0.6828 0.3960; 0.4594 0.0289 0.3772; 0.9913 0.0446 0.3602; 0.4436 0.5544 0.3522; 0.8356 0.6448 0.3491; 0.2462 0.3316 0.3281; 0.7157 0.0255 0.3201; 0.3066 0.9143 0.3172; 0.7910 0.3679 0.3152; 0.1183 0.7136 0.2969; 0.6513 0.7284 0.2795; 0.1024 0.2350 0.2715; 0.4966 0.3264 0.2683; 0.8981 0.0243 0.2484; 0.3794 0.7021 0.2388; 0.9696 0.5892 0.2383; 0.4476 0.0488 0.2360; 0.7619 0.4102 0.2071; 0.3020 0.3984 0.1961; 0.7620 0.9106 0.1930; 0.1417 0.0083 0.1894", "Hf": "0.0072 0.9450 0.7840; 0.0186 0.4122 0.7804; 0.6857 0.6297 0.7052; 0.6699 0.1176 0.7029; 0.3460 0.3097 0.6235; 0.3323 0.7997 0.6216; 0.0040 0.9945 0.5434; 0.9908 0.4847 0.5412; 0.6635 0.6786 0.4627; 0.6506 0.1688 0.4605; 0.3229 0.3630 0.3823; 0.3094 0.8526 0.3798; 0.9810 0.0473 0.3018; 0.9718 0.5335 0.2989; 0.6520 0.7290 0.2234; 0.6128 0.2200 0.2174", "Zr": "0.4875 0.9857 0.7820; 0.4971 0.4984 0.7788; 0.1671 0.1648 0.6991; 0.1539 0.6565 0.6969; 0.8242 0.8517 0.6197; 0.8118 0.3439 0.6171; 0.4834 0.5360 0.5389; 0.4721 0.0272 0.5359; 0.1422 0.2205 0.4583; 0.1309 0.7121 0.4555; 0.8012 0.9041 0.3777; 0.7897 0.3967 0.3747; 0.4578 0.5878 0.2967; 0.4488 0.0805 0.2946; 0.1220 0.2602 0.2161; 0.0978 0.7820 0.2138"}}, "notes_on_the_results": {"doubts": ["By formal charges, the crystal's polarisation and any moved ions leave over 11 μC/cm² on each face. So its energy and stress include those of the field and the changed polarisation throughout it, and aren't its faces' own."]}, "run_times": ["a crystal's r²SCAN+rVV10 relaxation in VASP, with steps from PET-MAD, 2 runs (12 atoms): 255 to 281 s each on 16 vCPUs (AMD EPYC, Intel Xeon).", "a search of the faces with the learned potential PET-MAD, 2 runs (96 atoms): 267 to 506 s each on 16 vCPUs (AMD EPYC, Intel Xeon).", "a film's r²SCAN+rVV10 relaxation in VASP, with steps from PET-MAD, 10 runs (96 atoms): 574 to 3,598 s each on 32 vCPUs (AMD EPYC, Intel Xeon).", "relaxations with the learned potential PET-MAD (96 atoms): 51 s on 8 vCPUs (Intel Xeon).", "a film's single points in VASP, in r²SCAN+rVV10, r²SCAN, PBEsol and the LDA, with Bader's charges by critic2 (96 atoms): 2,185 s on 32 vCPUs (AMD EPYC).", "a film's one-shot HSE06 single point in VASP, after one in r²SCAN+rVV10 (96 atoms): 3,640 s on 32 vCPUs (Intel Xeon).", "a crystal's single points in VASP, in r²SCAN+rVV10, r²SCAN, PBEsol and the LDA, with Bader's charges by critic2 (12 atoms): 248 s on 8 vCPUs (AMD EPYC).", "a crystal's one-shot HSE06 single point in VASP, after one in r²SCAN+rVV10, 3 runs (12 atoms): 174 to 248 s each on 8 vCPUs (AMD EPYC).", "a crystal's single points in VASP, in r²SCAN+rVV10, r²SCAN, PBEsol and the LDA, with Bader's charges by critic2, 2 runs (12 atoms): 169 to 322 s each on 16 vCPUs (AMD EPYC)."]}